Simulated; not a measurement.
{"formula": "Mg14CuGa", "space_group": "P-6m2", "property": "orbital make-up of the electronic states", "method": {"name": "r²SCAN, with Löwdin's projections of the states", "program": "our DFT code", "known_error": "In our tests on 61 crystals, our DFT code and VASP agreed within 0.05 eV on a centre and 1 point on a share nine times in ten, but another choice of orbitals often changes a share by 10 to 60% of itself, and typically moves a centre by 0.1 eV, or by 0.3 for an early metal's d and 0.7 for a metal's p."}, "notes": ["Our DFT code projects the states on free atoms' orbitals, made orthogonal by Löwdin's method, and our own script averages over energy, so counts and shares are approximate.", "A shell's centre is the mean energy of the middle 80% of its filled states, over all its element's atoms, and its marks are the means around their 10% and 90% points. Its count includes its share of the bonds, so a formally empty shell has one too.", "Energies are from the Fermi level, and states are counted down to −12 eV, or −17 for Ga 4s and Ga 4p. A shell may have gaps between its marks, so its centre is a mean and needn't be a level. Weight in a distant band can pull a mark far out, and the centre too.", "Densities of states are of both spins, and are converged to about 5%, except beside narrow peaks and in dips. Those at the Fermi level are averaged over about 0.1 eV, so beside a steep edge they take in its tail."], "caution": "Some of these results are doubtful; see the notes after them.", "structure": {"cell": {"a": 6.221, "c": 9.986}, "sites": [["Mg", "2g", 0, 0, 0.2511], ["Mg", "3j", 0.8346, 0.1654, 0], ["Mg", "3k", 0.8331, 0.1669, 0.5], ["Mg", "6n", 0.4957, 0.5043, 0.2452], ["Cu", "1c", "1/3", "2/3", 0], ["Ga", "1d", "1/3", "2/3", 0.5]], "relaxed_in": "r²SCAN", "starting_structure": "a calculated one from the Alexandria database"}, "values": {"filled_shells": {"Cu 3d": {"electrons_per_atom": 9.9, "centre_eV": -2.85, "lower_mark_eV": -3.2, "upper_mark_eV": -2.4}, "Ga 4s": {"electrons_per_atom": 1.8, "centre_eV": -6.11, "lower_mark_eV": -7.9, "upper_mark_eV": -2.2}, "Ga 4p": {"electrons_per_atom": 3.6, "centre_eV": -2.64, "lower_mark_eV": -5.2, "upper_mark_eV": -0.7}}, "states_at_the_fermi_level_per_eV_per_atom": 0.29, "mean_states_per_eV_per_atom_in_ranges_from_the_fermi_level": {"−1.5 to 0 eV": 0.36, "−0.3 to 0 eV": 0.33, "0 to 0.3 eV": 0.34, "0 to 1.5 eV": 0.4}, "shares_at_the_fermi_level_percent": {"Ga 4p": 9, "Ga 4s": 2, "Cu 3d": 1, "the rest": 89}, "states_at_the_fermi_level_per_eV_per_atom_of_its_element": {"Cu 3d": 0.048, "Ga 4s": 0.073, "Ga 4p": 0.4}}, "ground_state": {"method": "r²SCAN", "program": "our DFT code", "energy_above_hull_meV_per_atom": 59, "magnetic_order": "none"}, "notes_on_the_results": {"notes": ["Within 1.5 eV of the Fermi level the density of states, per eV and atom and averaged over about 0.1 eV, is highest (0.47) at +1.15 eV. Within 1.5 eV of the Fermi level it is lowest (0.29) at the Fermi level.", "The rest of the states lies in shells that aren't named, such as most elements' outer s, or in no orbital, as between the atoms. At the Fermi level it is so large that the named shells are a poor description. Most metals' empty p shells aren't projected on, so their neighbours' counts and shares take in part of that weight."]}, "run_times": {"this_property": ["Our DFT code, r²SCAN single point with density of states (16 atoms, 196 k-points, 1,008-point k-mesh for the density of states): 54 s on 16 vCPUs (Intel Xeon)."]}}